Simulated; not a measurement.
{"formula": "Ge3N4", "space_group": "P6_3/m", "property": "point defect", "of": {"defect": "Ga on Ge's site"}, "method": {"name": "r²SCAN supercell at one k-point, searched from several starting structures in PBEsol, corrected for its size, and set against HSE06's band edges", "program": "VASP 6.6.1, with our DFT code for the band edges and the permittivity, and pydefect 0.10.1 for the correction", "known_error": "Twenty-four acceptors' levels were 0.26 eV from measured ones on average, and mostly too deep, and localised holes were up to 0.8 eV too deep; formation energies were 0.5 eV off for Schottky and Frenkel pairs, nearly all in halides, and a like calculation of neutral oxygen vacancies was 0.8 eV off."}, "notes": ["Charges from +1 to −1 were calculated, in a supercell of 84 atoms whose images lie 10.1 Å apart. There, at one mean-value k-point, away from Γ, VASP relaxed seven defect structures with PBEsol, and then, with r²SCAN, the best at each charge that the defect held. A relaxation stops, often at its first step in the second functional, once it is predicted to gain under 4 meV more in the first or 8 meV in the second, and that gain is counted. One that runs out of steps may have up to 50 meV left. The size correction (after Kumagai and Oba) uses a static permittivity of 9.2 to 9.4 by axis.", "The remaining notes are on the crystal's structure and ground state.", "The gap in r²SCAN is typically 20 to 30% too narrow, by our tests."], "caution": "Some of these results are doubtful; see the notes after them.", "values": {"host_band_gap_eV": 3.7, "stable_charges": [0, -1], "further_charges_may_be_stable": true, "transition_levels": [{"charges": "0/-1", "above_valence_band_eV": 1.01, "below_conduction_band_eV": 2.69, "kind": "hole localised at the defect"}], "formation_energy_with_fermi_level_at_valence_band_top_eV": {"+1": 2.0, "0": 1.8, "-1": 2.81}, "formation_energy_with_fermi_level_in_mid_gap_eV": 0.96, "growth_for_these_energies": {"chemical_potentials_from_elements_at_0_K_eV": {"Ga": -1.02, "Ge": 0.0}, "in_equilibrium_with": ["elemental Ge", "solid GaN from the Materials Project"]}, "unpaired_electrons": {"0": 1, "-1": 0}, "capture_of_a_carrier": {"charge_before": 0, "captures": "electron", "zero_phonon_line_eV": 2.69, "relaxation_energy_eV": 0.69, "mean_phonon_energy_meV": 59, "huang_rhys_factor": 11.7, "classical_barrier_to_nonradiative_capture_eV": 1.43, "emission_peak_if_radiative_eV": 2.0, "emission_width_at_300_K_eV": 0.53}}, "structure": {"cell": {"a": 8.044, "c": 3.08}, "sites": [["Ge", "6h", 0.1714, 0.4063, 0.25], ["N", "2c", "1/3", "2/3", 0.25], ["N", "6h", 0.3306, 0.3028, 0.25]], "relaxed_in": "r²SCAN", "starting_structure": "a calculated one from the Materials Project"}, "ground_state": {"method": "r²SCAN", "program": "our DFT code", "energy_above_hull_meV_per_atom": 0, "magnetic_order": "none"}, "notes_on_the_results": {"notes": ["Aligned by the mean electrostatic potential, HSE06's valence-band top lies 0.63 eV below r²SCAN's, and its conduction-band bottom 0.33 eV above r²SCAN's, whose gap is 2.74 eV with the supercell's settings. Unless it is said below, a deep level stays put while those edges move, so its depth changes by that edge's shift.", "At the level (0/−1) the hole is localised on a single N (one with 1 Ga and 2 Ge neighbours). Its energy is taken from the orbital that it empties, in the distorted cell with that orbital filled, since r²SCAN would spread it out, and moves with the valence-band top from r²SCAN to HSE06. It isn't known whether the defect can turn positive, since no starting structure put a second hole into the first one's distortion.", "At a charge of −1, it has 4 N at 1.88 Å, where Ge had 4 N at 1.84 Å. At a charge of 0 the defect has the localised hole. 56% of its orbital is on one N, with 21% in all on two more N nearby. The first N's 2 bonds to Ge, of 1.80 Å, lengthen by 0.07 Å, and its bond to Ga, of 1.88 Å, lengthens by 0.07 Å. Farther out, two N at 3.10 Å move most, by 0.18 Å inwards.", "By these energies the crystal can't form from N₂ at 1000 K and 1 bar (−1.03 eV for N), so the growth that needs the least of that gas is taken, whether or not it is the best.", "At a charge of 0 the defect can capture an electron from the conduction-band bottom, which frees 2.69 eV. The atoms then move, by 1.6 amu^½ Å in mass-weighted distance, and give 0.69 eV to phonons, so the emission peaks at 2.00 eV. Of that relaxation, 0.19 eV is the correction for the cell's size, mostly for the ions' polarisation beyond it. The motion and its forces are only those within the cell. By the forces that set off that motion, the phonons' mean energy is 59 meV, and so the Huang–Rhys factor is 12. That makes the band 0.48 eV wide at half its height in the cold, and 0.53 eV at 300 K. The two states' parabolas cross 1.4 eV up, which is the classical barrier to capture without light. Any error in HSE06's gap passes into these energies. Stiff modes rule the phonons' mean energy, so the Huang–Rhys factor is a lower bound. In our tests in GaN, this method's emission peaks were 0.15 to 0.9 eV too low.", "By this method a hole also traps itself in the perfect crystal, by 0.29 eV, so no more than the rest of its depth binds it to the defect.", "With the Fermi level less than 0.89 eV below the conduction-band bottom its energy is below zero, so it would form until it had pushed the Fermi level back.", "At a charge of +1, where it isn't stable, the last carriers may be the band's own, which only so small a cell holds near the defect. Only the nearest neighbours are listed, so longer bonds may be left out. HSE06 often makes so wide a gap too narrow, by a few tenths of an eV or, in the widest, by over 2 eV, so levels may lie further from one edge or both than is given, and one just inside the true gap may be missed. The edges' error also passes into the formation energies of charged states, and of those with a shallow or localised carrier."]}, "run_times": {"this_property": ["Our DFT code, r²SCAN single point (14 atoms, 72 k-points): 7 s on 4 vCPUs (AMD EPYC).", "Our DFT code, HSE06 single point (14 atoms, 72 k-points): 19 s on 16 vCPUs (AMD EPYC).", "Our DFT code, r²SCAN single point with band energies (14 atoms, 160 k-points, bands at 4 k-points): 11 s on 4 vCPUs (AMD EPYC).", "Our DFT code, r²SCAN DFPT Γ-point phonons, permittivity and Born charges with their ground state (14 atoms, 144 k-points, further k-points of its own for the field's response): 40 s on 16 vCPUs (AMD EPYC).", "pydefect, finite-size charge corrections, 10 runs: 2 to 3 s each on 4 vCPUs (AMD EPYC), summing to 22 s.", "Its runs, timed or not, include those on the perfect crystal, and any on an element, but not those behind its hull of competing phases."]}}